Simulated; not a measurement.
{"film": "amorphous In–Ga–Zn oxide (In:Ga:Zn = 2:3:1)", "defect": "one added H", "method": "Plane-wave PAW DFT in VASP 6.6.1, with the potentials In_d, Ga_d_GW, Zn, O and H, at 450 eV, in a periodic amorphous cell of about 72 metal atoms, made self-consistent at the one k-point (¼, ¼, ¼). Each run begins with a rough one in PBEsol, which in a charged cell gives a BRMIX warning, as it starts from neutral atoms. Every run is a single point at a structure that r²SCAN relaxed in our DFT code, in a cell that a learned potential had quenched. A defect's structure is a minimum from a search about one site. It needn't be the lowest there, nor its charge the stable one. The cell has one defect for about 100 O, and a uniform background cancels any charge. Its O are matched to the perfect film's by the least movement, which also names any vacant site, and a distance from the defect is from the nearest of that site and its H. r²SCAN and LAK are meta-GGAs, and HSE06 is a screened hybrid. A shift is a core electron's binding energy, as XPS sees it, less its element's mean in the perfect cell. An initial-state shift has no hole, and is that of the depth of r²SCAN's 1s level, for the metals too. A shift with the hole comes from the cost in total energy of taking an electron from one atom's O 1s, In 3d, Ga 2p or Zn 2p shell and out of the cell, while the valence electrons relax, without spin, and the atoms and the other core electrons are held. That cost less the 1s level's depth is set against its mean over eight O, or two atoms of that metal, drawn at random from the perfect cell, and the difference is added to the initial-state shift. A defect's cell is aligned with the perfect one on the levels of the half of the atoms that lie furthest from the defect. The atoms described are any hydroxyl's O, the nearest metal to any H on metal and, where electrons are trapped, the nearby metal or pair of metals whose spheres gain most s electrons in r²SCAN. Beside an H, those must also match the metals that hold the electrons in our DFT code. If that leaves no O or no metal, the most changed one is added, which is that within 4 Å whose 1s level the defect moves most, up or down. In, Ga and Zn count as bonded to O within 2.65, 2.35 and 2.5 Å, and to H within 2.45, 2.2 and 2.25, and H to O within 1.3.", "film's_making": "The film is modelled by 8 cubic, periodic and stoichiometric cells of 174 atoms, with no surface and no hydrogen of their own. A learned potential cooled each from a melt, at 10 K/ps from 1,900 to 700 K, at no pressure. r²SCAN relaxed the cells to zero pressure, though a cube keeps a shear stress of about 1 GPa, and aged them: it put a vacancy (neutral, and +2) or a proton at each O, or a hydride beside each metal atom, relaxed, undid that and relaxed again, and kept any form that was over 0.04 eV lower with no O–O or metal–metal bond. A wider search can still find lower ones. A sputtered or ALD film isn't made so, and its structure may differ.", "known_errors": "An initial-state shift can have the wrong sign beside a defect: in our first 450 or so defects, r²SCAN's hole added 0.4 to 1.0 eV at a hydroxyl, and took 0.3 to 1.0 eV from a metal with trapped electrons, 0.2 ± 0.1 from a hydride's metal and 0.1 ± 0.2 from an O beside a vacancy. Beside a charged defect that was alone, with no free carriers, the shifts would be roughly 0.2 eV higher for each positive charge and lower for each negative one, which can be 100% of them, and that isn't added. The few drawn atoms leave the zero of the shifts with a hole unsure by about 0.04 eV, or 8% of a shift of 0.5 eV. In five defects' cells, a cutoff of 600 eV or four k-points moved r²SCAN's shifts by at most 0.01 eV, or 2% of their mean size. Between gases, such shifts were within about 5% of those of PySCF with all electrons, though each metal had only two or three gases. No larger cell was tried, and no second code has repeated a film.", "lab_check": "Against hydroxyls' measured O 1s shifts in eight crystalline hydroxides and oxyhydroxides, r²SCAN's were 14% (0.16 eV) off on average, mostly too small, which passes our bar of 25%. LAK's and HSE06's were 12% off. In amorphous InGaZnO₄, ZnGa₂O₄ and ZnAl₂O₄, seven separations of O 1s from a metal's line, less the same in that metal's own oxide, were 92% (0.23 eV) off in r²SCAN, which misses that bar, though the sources themselves scatter by 0.1 to 0.3 eV. The shifts of metal–metal bonds in GaSe and InSe had the right sign and were 33% too small, but are too few for a test. No shift at a vacancy or a hydride was checked.", "series": "XPS shifts: added H atoms in amorphous In–Ga–Zn oxide (In:Ga:Zn = 2:3:1)", "cell": {"name": "cell 1, site 82", "atoms_with_no_defect": "In24 Ga36 Zn12 O102", "side_Å": 13.03, "film's_density_g/cm³": 5.81}, "charge": "−1", "hydrogen_is": "a hydroxyl", "atoms_within_4_Å_of_the_defect_or_described_below,_by_their_numbers_in_this_cell,_xyz_in_Å": "H 174: 0.00 0.00 0.00; O 102: 0.64 -0.46 0.60; O 137: -0.76 0.98 -1.10; Zn 63: -0.57 -1.45 1.88; In 10: 1.22 1.59 -1.48; In 9: 0.87 -2.20 -0.88; In 23: -1.72 1.76 0.76; O 94: 1.83 -0.63 -1.82; O 84: -0.76 -2.74 0.34; O 82: -1.33 0.24 2.59; In 12: 2.01 0.85 1.95; O 87: 2.49 1.94 0.11; O 109: -3.15 0.26 0.70; Ga 25: -1.61 0.70 -2.75; O 90: -0.20 3.03 1.39; O 158: 3.01 -1.03 1.93; O 161: -3.04 -0.37 -2.32; O 95: -0.32 -2.70 -2.74; Ga 30: 0.02 0.78 3.80; O 76: -0.27 0.06 -3.94", "about_this_form": ["Its H is bonded as at charge +1, and metals nearby trap the two further electrons. Except in Ga-rich films with no In, such forms nearly always lie over their site's form at +1 in HSE06, even with the Fermi level at the conduction edge.", "The film doesn't go back once this defect is undone, so its changes include a lasting rearrangement."], "atoms": [{"line": "O 1s of atom 102", "is": "a hydroxyl's O", "neighbours_(and_how_many_O_each_metal_has)": "Zn at 2.02 Å (5 O), In at 2.29 Å (5 O), In at 2.34 Å (4 O); H at 0.985 Å", "from_the_defect_Å": 0.99, "in_the_perfect_film": "Ga at 1.84 Å (4 O), Zn at 2.02 Å (4 O), In at 2.04 Å (5 O)", "moved_from_there_Å": 2.19, "initial-state_shift_in_r²SCAN_eV": -0.04, "of_which_the_change_from_the_perfect_film_eV": 0.41, "shift_with_the_hole_eV": {"r²SCAN": 0.34, "LAK": 0.44, "HSE06": 0.31}}, {"line": "Ga 2p of atom 30", "is": "a metal with a share of the trapped electrons", "neighbours": "O at 1.86, 1.90 and 1.96 Å; nearest metal In at 2.72 Å", "from_the_defect_Å": 3.88, "in_the_perfect_film": "O at 1.80, 1.84, 1.86 and 1.90 Å; nearest metal Zn at 2.79 Å", "moved_from_there_Å": 0.33, "s_electrons_gained_in_r²SCAN": 0.1, "initial-state_shift_in_r²SCAN_eV": -0.26, "of_which_the_change_from_the_perfect_film_eV": -0.09, "shift_with_the_hole_eV": {"r²SCAN": -0.84, "LAK": -0.9, "HSE06": -0.88}}, {"line": "In 3d of atom 12", "is": "a metal with a share of the trapped electrons", "neighbours": "O at 2.13, 2.19, 2.21 and 2.34 Å; nearest metal Ga at 2.72 Å", "from_the_defect_Å": 2.93, "in_the_perfect_film": "O at 2.04, 2.08, 2.10, 2.15 and 2.20 Å; nearest metal Ga at 2.95 Å", "moved_from_there_Å": 0.66, "s_electrons_gained_in_r²SCAN": 0.09, "initial-state_shift_in_r²SCAN_eV": 0.12, "of_which_the_change_from_the_perfect_film_eV": 0.15, "shift_with_the_hole_eV": {"r²SCAN": -0.35, "LAK": -0.36, "HSE06": -0.39}}], "other_atoms_within_4_Å": {"columns": "the atom (and its neighbours), its distance from the defect in Å, its initial-state shift in r²SCAN, and the change in that from the perfect film, in eV", "rows": ["O 137 (In2Ga) 1.66 0.15 0.12", "Zn 63 (5 O, was 4 O) 2.44 -0.05 -0.33", "In 10 (5 O) 2.50 -0.07 -0.14", "In 9 (5 O, was 4 O) 2.53 0.17 -0.34", "In 23 (6 O) 2.57 0.06 0.17", "O 94 (In2Ga) 2.66 -0.43 -0.37", "O 84 (InGaZn2, was InGaZn) 2.86 -0.09 -0.26", "O 82 (In2GaZn) 2.92 -0.11 -0.05", "O 87 (In2Ga) 3.16 -0.15 -0.24", "O 109 (In2Ga) 3.23 -0.17 0.10", "Ga 25 (4 O) 3.26 0.14 0.06", "O 90 (In3) 3.34 -0.67 0.07", "O 158 (In3) 3.72 -0.60 -0.22", "O 161 (InGa2) 3.84 0.34 0.10", "O 95 (InGa2) 3.87 0.52 -0.18", "O 76 (Ga3) 3.95 0.72 -0.07"]}, "initial-state_shifts_in_r²SCAN_of_the_cell's_101_O_other_than_a_hydroxyl's": {"mean_change_from_the_perfect_film_of_the_11_within_4_Å_eV": -0.09, "greatest_eV": {"here": 1.07, "at_the_same_sites_in_the_perfect_film": 1.22}, "number_over_+0.8_eV": {"here": 3, "at_the_same_sites_in_the_perfect_film": 3}}, "rough_addition_to_the_shifts_beside_the_defect_if_it_were_alone,_with_no_background_or_free_carriers,_as_a_point_charge_in_the_film's_calculated_static_permittivity_eV": -0.2, "mean_seconds_for_one_hole_on_16_vCPUs,_with_the_last_two_starting_from_r²SCAN's_orbitals": {"the start in PBEsol": 220, "r²SCAN": 367, "LAK": 458, "HSE06": 2558}, "run_times": ["r²SCAN ground state, with core levels and field gradients, in VASP, 2 runs (174 to 175 atoms): 530 to 676 s each on 16 vCPUs (AMD EPYC).", "single points with a core hole in r²SCAN, then LAK, then HSE06, in VASP, 3 runs (175 atoms): 2,944 to 4,408 s each on 16 vCPUs (AMD EPYC, Intel Xeon).", "LAK ground state, with core levels and field gradients, in VASP (175 atoms): 841 s on 16 vCPUs (Intel Xeon).", "HSE06 ground state, with core levels and field gradients, in VASP (175 atoms): 3,545 s on 16 vCPUs (AMD EPYC)."]}